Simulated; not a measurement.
{"kind": "a ferroelectric domain wall's energy and its barrier to moving", "material": "ZrO₂", "phase": "the polar orthorhombic phase (Pca2₁), with its long axis a, its polar and spacer layers of oxygen stacked along b, and its polar axis c. Its non-polar parent is taken as the cubic fluorite", "condition": "on its own relaxed lattice", "wall": "180° wall on (110), a twin that exchanges a and b, by the operation (b,−a,−c)", "domains": "B is A under the operation (b,−a,−c) about a cation's site of the cubic fluorite. The tetragonal pattern is the oxygen columns' alternating shift along a.", "route": "As the wall moves, each oxygen stays within its own tetrahedron of cations.", "method": "Plane-wave PAW DFT at 0 K, with no applied field and no zero-point energy, in our DFT code, whose builds are named with the runs below. The main method is r²SCAN+rVV10, on whose forces the structures were relaxed. The periodic cell has 180 sites and two walls, and is 55 Å long. Its first two vectors are the single domain's, and its third was free. The two domains were joined at a plane and relaxed, from 1 start. The learned potential PET-MAD then relaxed 15 shaken or shifted copies of one wall, and DFT tried 2 of the other forms that it found. The step is a climbing elastic band of 9 images, on which one wall moves by 3.65 Å to its next like place, everywhere at once. PET-MAD relaxed 4 starting paths, and DFT 1 of them, with steps that the potential proposed. For those starts and steps, a rough term for long-range electric fields was added to the potential. All that was done again in r²SCAN and PBEsol, each from its own relaxed crystal. The values in LDA and HSE06 are single points on the main method's structures, stretched to each one's own lattice, which tend to agree better than separate relaxations would. Our DFT code's energies are on a 4×3×1 k-mesh through Γ, where the relaxations had it shifted, at a cutoff of 540 eV (510 in HSE06). Its search for lower electronic states was on for each of those points, which were closed shells, without spin. A real wall moves far more easily, by small nuclei and with the help of heat.", "numerical_checks": "In a few early wurtzites and PbTiO₃, VASP's wall energies and barriers on the same structures lay within 3% of these. In 19 walls a search three times as wide changed no energy by over 0.1%, and lowered no barrier by over 3.4 mJ/m² (7%). In short cells of 17 wurtzites and PbTiO₃ the RPA's wall energies lay 3 to 14% over r²SCAN's, and its barriers within 9%. In AgI, CuI and CuBr its energies were 25 to 290% higher, and its barriers up to 41%. In nine fluorites its energies lay within 3%, but for the Pbca wall's, which were about 10 mJ/m² (35 to 71%) lower, and its barriers were up to 54% higher. In longer cells GaN's values moved by under 1%, and the energy and barrier of PbTiO₃'s 90° wall by 1.5 and 11%.", "series": ["Domain walls in ZrO₂, on its own relaxed lattice, changing the wall", "The 180° wall on (110), a twin that exchanges a and b, by the operation (b,−a,−c), moving so that each oxygen stays within its own tetrahedron of cations, in crystals of the fluorite family on their own lattices, changing the crystal"], "lab_check": "No measured wall energy, barrier or binding energy was found for HfO₂ or ZrO₂, so these values are unchecked. Of the first twelve 180° walls calculated in Hf₀.₅Zr₀.₅O₂, the main method's lowest is the one that is locally Pbca, which is the one that has been imaged (PMC8814215). That is a weak test, since earlier calculations agree. A preprint's line scans find more La at two of HfO₂'s walls than in the domains (arXiv:2603.15041), and our mark, set beforehand, was that La paired with a vacancy binds by over 0.05 eV at more than half of the walls. It does so at four of the six that were calculated, one of them by only 0.07 eV, and the other two give no binding, since the vacancy hops. That too is weak, as it tests only a sign, and our rule for telling a hop was settled after those runs.", "doubts": ["In r²SCAN: The cell's two walls aren't alike, so the energy rests on their mean, while the step is one's.", "Some of these results are doubtful; see the notes after them."], "wall_energy_mJ_per_m2": {"r²SCAN+rVV10": 511.5, "r²SCAN": 485.0, "PBEsol": 476.9, "LDA": 511.9, "HSE06": 470.8}, "barrier_to_one_step_mJ_per_m2": {"r²SCAN+rVV10": 43.4, "PBEsol": 42.7, "LDA": 19.6, "HSE06": 48.3}, "agreement": "The methods agree on the sign of the wall's energy, and span 8% of the largest value. The methods agree on the sign of the barrier, and span 59% of the largest value.", "frame": "The wall lies in the xy plane, with the domain A above it and B below, and a step moves it upwards, so that B grows. From the non-polar parent, A's cations are shifted against its anions towards +x, and B's towards −x, and at a 90° wall both towards +z as well. A row is a line of atoms along x.", "in_r²SCAN+rVV10": {"single_domain": {"lattice_Å": {"a": 5.271, "b": 5.06, "c": 5.083}, "change_of_polarisation_as_the_wall_passes_by_Berry_phases_µC_per_cm2": 107.4}, "expansion_across_the_wall_pm": 7, "offset_of_A's_cation_lattice_from_B's_along_x_and_y_pm": [-7, 0], "rows_across_the_wall": {"columns": "element, height above the wall (Å), shift along x (Å) from the middle of its four cations in the cubic parent", "rows": ["O -7.3 0.015", "O -7.3 0.560", "O -5.5 0.013", "O -5.5 0.537", "O -3.6 0.016", "O -3.6 0.495", "O -1.8 0.089", "O -1.8 0.471", "O 0.0 0.015", "O 0.0 -0.015", "O 1.8 -0.089", "O 1.8 -0.471", "O 3.7 -0.495", "O 3.7 -0.016", "O 5.5 -0.013", "O 5.5 -0.537", "O 7.3 -0.560", "O 7.3 -0.015"]}, "bonds_and_charges": {"about": "An ion's neighbours are the counter-ions within 1.27 times the mean of its three shortest bonds.", "in_a_domain": {"Zr": {"ions_by_number_of_neighbours": {"7": 4}, "shortest_mean_longest_bond_Å": [2.036, 2.16, 2.254], "least_and_most_Bader_charge": [2.69, 2.69]}, "O": {"least_and_most_Bader_charge": [-1.35, -1.34]}}, "within_2.9_Å_of_the_wall": {"Zr": {"ions_by_number_of_neighbours": {"7": 4, "8": 2}, "shortest_mean_longest_bond_Å": [2.061, 2.186, 2.587], "least_and_most_Bader_charge": [2.69, 2.7]}, "O": {"least_and_most_Bader_charge": [-1.38, -1.31]}}, "the_same_at_the_top_of_the_step": {"Zr": {"ions_by_number_of_neighbours": {"8": 6}, "shortest_mean_longest_bond_Å": [2.025, 2.232, 2.538], "least_and_most_Bader_charge": [2.68, 2.72]}, "O": {"least_and_most_Bader_charge": [-1.36, -1.34]}}}, "step": {"wall's_area_in_the_cell_Å2": 37.1, "images'_energies_meV": [0, 23, 64, 93, 98, 101, 98, 92, 61, 23, 0], "share_of_the_step's_dipole_by_formal_charges": [0.0, 0.07, 0.15, 0.24, 0.37, 0.5, 0.63, 0.77, 0.85, 0.93, 1.0], "furthest_move": "O, by 1.18 Å", "field_that_would_tilt_every_image_below_the_start_to_first_order_MV_per_cm": 4.6}}, "in_r²SCAN": {"lattice_Å": {"a": 5.286, "b": 5.072, "c": 5.097}, "change_of_polarisation_as_the_wall_passes_by_Berry_phases_µC_per_cm2": 103.1}, "in_PBEsol": {"lattice_Å": {"a": 5.256, "b": 5.05, "c": 5.07}, "change_of_polarisation_as_the_wall_passes_by_Berry_phases_µC_per_cm2": 108.8}, "band_edges": {"about": "On the k-mesh, with the potentials lined up in the middles of the domains.", "r²SCAN+rVV10": {"gap_of_a_single_domain_eV": 4.434, "gap_of_the_cell_with_walls_eV": 4.325, "shifts_of_its_valence_and_conduction_edges_eV": [0.03, -0.08]}, "HSE06": {"gap_of_a_single_domain_eV": 5.56, "gap_of_the_cell_with_walls_eV": 5.455, "shifts_of_its_valence_and_conduction_edges_eV": [0.03, -0.08]}}, "structure_in_r²SCAN+rVV10": {"about": "The atoms within 5.5 Å of the plane where the domains were joined, in Å.", "cell": [[5.083, 0.0, 0.0], [0.0, 7.307, 0.0], [-0.317, 3.803, 54.891]], "atoms": ["Zr 2.550 -0.208 -5.427", "Zr 2.571 3.551 -5.312", "O 1.816 1.601 -4.830", "Zr 0.030 1.885 -3.670", "Zr 0.022 -1.875 -3.825", "O 1.293 3.751 -3.586", "O 3.837 3.566 -3.434", "O 1.806 -0.750 -3.512", "O 4.317 0.108 -4.230", "Zr 2.489 3.308 -1.797", "Zr 2.581 -0.207 -1.670", "O 1.347 1.562 -2.052", "O 3.867 1.565 -1.748", "O 1.760 -2.071 -1.288", "O 4.315 -1.496 -2.019", "Zr 0.091 -2.032 -0.078", "Zr -0.109 1.622 0.084", "O 1.284 0.029 0.106", "O 3.858 -0.437 0.118", "O 1.208 3.217 -0.111", "O 3.782 3.683 -0.100", "Zr 2.576 -0.346 1.804", "Zr 2.484 3.447 1.676", "O 1.198 5.218 1.754", "O 3.717 5.215 2.059", "O 0.749 2.156 2.025", "O 3.305 1.582 1.294", "Zr -0.040 1.777 3.832", "Zr -0.047 5.537 3.677", "O 0.748 3.760 4.236", "O 3.259 2.902 3.518", "O 1.229 -0.089 3.441", "O 3.772 0.096 3.592", "Zr 2.515 3.443 5.434", "Zr 2.494 -0.105 5.319", "O 3.249 5.253 4.837"]}, "notes_on_the_results": {"doubts": ["In r²SCAN+rVV10: The cell's two walls aren't alike, so the energy rests on their mean, while the step is one's.", "In PBEsol: The cell's two walls aren't alike, so the energy rests on their mean, while the step is one's.", "In r²SCAN: The band didn't converge, so no barrier that rests on it is given."]}, "run_times": ["r²SCAN+rVV10 relaxation of the unit cell in our DFT code, with starts or steps proposed by the learned potential PET-MAD, and its Berry phases (12 atoms): 42 s on 8 vCPUs (AMD EPYC).", "r²SCAN+rVV10 relaxations and elastic bands of a clean wall in our DFT code, with starts or steps proposed by the learned potential PET-MAD and a rough term for long-range fields (180 atoms): 6,594 s on 16 vCPUs (AMD EPYC).", "r²SCAN+rVV10 single points in our DFT code, with a search for lower electronic states (180 atoms): 1,109 s on 16 vCPUs (AMD EPYC).", "LDA relaxation of the unit cell in our DFT code, with starts or steps proposed by the learned potential PET-MAD, and its Berry phases (12 atoms): 42 s on 8 vCPUs (AMD EPYC).", "LDA single points in our DFT code, with a search for lower electronic states (180 atoms): 343 s on 16 vCPUs (AMD EPYC).", "HSE06 relaxation of the unit cell in our DFT code, with starts or steps proposed by the learned potential PET-MAD (12 atoms): 51 s on 8 vCPUs (AMD EPYC).", "HSE06 single points in our DFT code, with a search for lower electronic states (180 atoms): 139 s on one H200.", "r²SCAN relaxation of the unit cell in our DFT code, with starts or steps proposed by the learned potential PET-MAD, and its Berry phases (12 atoms): 49 s on 8 vCPUs (AMD EPYC).", "r²SCAN relaxations and elastic bands of a clean wall in our DFT code, with starts or steps proposed by the learned potential PET-MAD and a rough term for long-range fields (180 atoms): 4,987 s on 16 vCPUs (AMD EPYC).", "r²SCAN elastic band in our DFT code, repeated with more images, with starts or steps proposed by the learned potential PET-MAD (180 atoms): 2,739 s on 16 vCPUs (AMD EPYC).", "r²SCAN single points in our DFT code, with a search for lower electronic states (180 atoms): 1,111 s on 16 vCPUs (AMD EPYC).", "PBEsol relaxation of the unit cell in our DFT code, with starts or steps proposed by the learned potential PET-MAD, and its Berry phases (12 atoms): 51 s on 8 vCPUs (AMD EPYC).", "PBEsol relaxations and elastic bands of a clean wall in our DFT code, with starts or steps proposed by the learned potential PET-MAD and a rough term for long-range fields (180 atoms): 5,640 s on 16 vCPUs (AMD EPYC).", "PBEsol single points in our DFT code, with a search for lower electronic states (180 atoms): 232 s on 16 vCPUs (AMD EPYC)."]}